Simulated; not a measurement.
{"formula": "Li2MnI4", "space_group": "I-42m", "property": "altermagnetism and spin splitting", "method": {"name": "r²SCAN+U+rVV10 (U = 1.7 eV on Mn)", "program": "dft", "known_error": "Its classing of a given order agreed with a second analysis for all 137 antiferromagnets in our tests, so it is as sure as the calculated order and structure."}, "notes": ["The values leave out spin–orbit coupling.", "The remaining notes are on the crystal's structure and ground state.", "In our tests on five chlorides and bromides, the gap in r²SCAN with a U was up to 1.5 eV too narrow.", "With spin–orbit coupling a gap in r²SCAN+U+rVV10 is usually too narrow, so it needn't be nearer the real one than the gap without.", "r²SCAN+U+rVV10 can choose the wrong magnetic order, or give one to a crystal that really has none."], "caution": "The crystal's structure or ground state is in some doubt; see the notes after the results.", "values": {"is_altermagnet": false, "largest_spin_moment_within_a_sphere_μB": 4.51}, "structure": {"cell": {"a": 6.868, "c": 10.464}, "sites": [["Li", "4c", 0, 0.5, 0], ["Mn", "2a", 0, 0, 0], ["I", "8i", 0.2416, 0.2416, 0.132]], "relaxed_in": "r²SCAN+U+rVV10 (U = 1.7 eV on Mn)", "starting_structure": "a calculated one from the Alexandria database"}, "ground_state": {"method": "r²SCAN+U+rVV10", "program": "dft", "energy_above_hull_meV_per_atom": 53, "magnetic_order": "antiferromagnetic"}, "notes_on_the_results": {"notes": ["In the calculated order, spins are parallel out to 6.87 Å, and opposed in all of the Mn–Mn pairs at 7.14 Å and in none at 9.71 Å. The real crystal's pattern can be another.", "It isn't an altermagnet, since a translation takes one spin's atoms to the other's, which makes the two spins' bands the same at every k-point. None of the orders that were searched is one.", "The remaining notes are on the crystal's structure and ground state.", "The crystal's relaxation moved far from the starting structure.", "Another structure of this formula, one built by analogy in space group Cmmm, lies 52 meV per atom below the crystal."]}}